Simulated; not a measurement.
{"formula": "VSiF6", "space_group": "R-3", "property": "orbital make-up of the electronic states", "method": {"name": "r²SCAN+U (U = 1 eV on V), with Löwdin's projections of the states", "program": "our DFT code", "known_error": "In our tests on eleven compounds of Cr to Ni, VASP's U, which acts on other orbitals than our DFT code's, gave the d states 1 to 9 points more of the valence edge, in one made the lowest empty state another band's, and moved the d states' centre up by up to 0.4 eV and the anion's p down by up to 0.6 in the five where those were compared, while another choice of orbitals often changes a share by 10 to 60% of itself."}, "notes": ["Our DFT code projects the states on free atoms' orbitals, made orthogonal by Löwdin's method, and our own script averages over energy, so counts and shares are approximate.", "A shell's centre is the mean energy of the middle 80% of its filled states, over all its element's atoms, and its marks are the means around their 10% and 90% points. Its count includes its share of the bonds, so a formally empty shell has one too.", "What a shell has below the lowest energy that is counted, as in the 2s bands of N, O and F, is left out, so its count can be short.", "Energies are from the valence-band top, and states are counted down to −12 eV. A shell may have gaps between its marks, so its centre is a mean and needn't be a level. Weight in a distant band can pull a mark far out, and the centre too.", "The U lowers the filled states of the shell that it acts on and raises the empty ones, so these figures depend on its size.", "The shares of the highest filled and the lowest empty state are means over any states that are degenerate with them. Those within 0.3 eV can differ, since a flatter band nearby can outweigh that state.", "The rest of the states lies in shells that aren't named, such as most elements' outer s, or in no orbital, as between the atoms. Most metals' empty p shells aren't projected on, so their neighbours' counts and shares take in part of that weight.", "The remaining notes are on the crystal's structure and ground state.", "In our tests on five chlorides and bromides, the gap in r²SCAN with a U was up to 1.5 eV too narrow. We have tested no fluoride, whose gap may be several eV too narrow.", "r²SCAN+U can choose the wrong magnetic order, or give one to a crystal that really has none."], "caution": "The crystal's structure or ground state is in some doubt; see the notes after the results.", "structure": {"cell": {"a": 4.933, "c": 13.118}, "sites": [["V", "3a", 0, 0, 0], ["Si", "3b", 0, 0, 0.5], ["F", "18f", 0.027, 0.2925, 0.5744]], "relaxed_in": "r²SCAN+U (U = 1 eV on V)", "starting_structure": "a calculated one from the Alexandria database"}, "values": {"filled_shells": {"V 3d": {"electrons_per_atom": 3.4, "centre_eV": -0.53, "lower_mark_eV": -6.3, "upper_mark_eV": 0.0}, "Si 3p": {"electrons_per_atom": 0.6, "centre_eV": -8.97, "lower_mark_eV": -9.2, "upper_mark_eV": -7.5}, "F 2p": {"electrons_per_atom": 5.6, "centre_eV": -6.65, "lower_mark_eV": -9.3, "upper_mark_eV": -5.0}}, "shares_within_0.3_eV_of_the_valence_band_top_percent": {"V 3d": 93, "F 2p": 6, "the rest": 1}, "shares_within_0.3_eV_of_the_conduction_band_bottom_percent": {"V 3d": 85, "F 2p": 5, "Si 3p": 1, "the rest": 9}, "shares_of_the_highest_filled_state_percent": {"V 3d": 92, "F 2p": 7}, "shares_of_the_lowest_empty_state_percent": {"V 3d": 85, "F 2p": 4, "the rest": 11}, "other_spins_edge_below_the_valence_band_top_eV": 4.83, "other_spins_edge_above_the_conduction_band_bottom_eV": 0.6, "top_and_bottom_have_opposite_spins": false}, "ground_state": {"method": "r²SCAN+U", "program": "our DFT code", "energy_above_hull_meV_per_atom": 0, "magnetic_order": "ferromagnetic", "kind_of_order_is_decided_in_this_method": false}, "notes_on_the_results": {"notes": ["The remaining notes are on the crystal's structure and ground state.", "The magnetic order is undecided, since the lowest states are too close to rank with confidence.", "The gap depends on the order: in r²SCAN+U and on the same k-points, another state, with opposed spins and no net moment, has a gap that is 0.12 eV wider."]}, "run_times": {"this_property": ["Our DFT code, r²SCAN+U single point with density of states (8 atoms, 6×6×6 k-mesh, 14×14×14 k-mesh for the density of states, spin-polarised): 11 s on 16 vCPUs (AMD EPYC)."]}}